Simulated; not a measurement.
{"formula": "Ta2Ni2Ir", "space_group": "P4/mbm", "property": "Bader charges", "method": {"name": "r²SCAN, with Bader's analysis of the density", "program": "our DFT code", "known_error": "In our tests on over 100 crystals, our DFT code's and VASP's mean charges of an element differed by 0.01 e in the median, and by about 0.3 e at most, in perchlorates, where our DFT code's match a calculation with all the electrons."}, "notes": ["A Bader charge is not an oxidation state: in a salt it's usually smaller, and in an alloy it also counts how the atoms share the space.", "Our own script averages the atoms' charges, and gives any maximum of the density on a bond between two like atoms of a non-metal or metalloid to those atoms.", "Electrons between the atoms, as in an electride, count as an atom's unless the density has a maximum there.", "The values leave out spin–orbit coupling."], "values": {"mean_charges_e": {"Ta": 1.52, "Ni": -0.91, "Ir": -1.22}, "mean_basin_volumes_Å3": {"Ta": 12.5, "Ni": 12.5, "Ir": 19.8}}, "structure": {"cell": {"a": 6.708, "c": 3.107}, "sites": [["Ta", "4g", 0.1767, 0.6767, 0], ["Ni", "4h", 0.3759, 0.8759, 0.5], ["Ir", "2b", 0, 0, 0.5]], "relaxed_in": "r²SCAN", "starting_structure": "a calculated one from the Alexandria database"}, "ground_state": {"method": "r²SCAN", "program": "our DFT code", "energy_above_hull_meV_per_atom": 21, "magnetic_order": "none"}, "run_times": {"this_property": ["Our DFT code, r²SCAN single point with Bader charges (10 atoms, 648 k-points): 42 s on 4 vCPUs (AMD EPYC)."]}}